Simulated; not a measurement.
{"material": "amorphous SiO₂/largely crystalline HfO₂ with an oxide layer of 50% Pb and 50% Sr", "family": "dipole layers between amorphous silica and largely crystalline hafnia", "design": {"dopant": "Sr", "codopant": "Pb", "share": 50}, "added_cations_1e14_per_cm2": {"Pb": 3.63, "Sr": 3.63}, "method": "Learned potentials made this structure. NEP89 quenched the two films, and PET-MAD relaxed them, and then, with every mass set to 25 u, melted the middle of the stack at 5000 K, held it at 3200 K for 4.5 ps, cooled it to 1400 K in 9 ps and then to 100 K, and relaxed it. r²SCAN at 500 eV (PAW, Γ point, dipole correction) then relaxed it for up to 12 steps, towards 0.12 eV/Å. Atoms tagged 0 stayed where the potentials put them, and those tagged 2 moved as one body. The undoped stacks' and crystalline oxides' values were calculated beforehand in the DFT code, with the same PAW files. A threshold shift is the vacuum step of a blank, which is the same stack with a layer of HfO₂, less this stack's.", "check_against_measurements": "This method missed its check: for six elements, differences between mean shifts were 0.32 V off, where 0.25 was allowed and predicting no change gives 0.44. That supports a large change's direction, and not its size. The other quantities are unchecked. No measured shift was compared for Pb. Measured with Sr alone, in other stacks: the most negative of five caps of unknown dose (Kirsch et al., Applied Physics Letters, 2008), whose shifts were 0.25 to 0.6 V in size (Sivasubramani et al., VLSI Symposium 2007).", "limits": "There is no silicon channel, gate metal or fixed charge, and the layer was put at the interface by hand. The potentials have no explicit long-range electrostatics. PET-MAD's energies favour large dipoles more than r²SCAN's do, so it probably exaggerates differences between layers. The slab's free faces can set its gap. The melt's height is fixed by an assumed volume for each oxide, which the added thickness mostly repeats.", "note": "This is one small glass. Its step scatters from glass to glass by 0.6 to 1.2 V, depending on the layer, so only the mean of many is a prediction. A state's shares are as the DFT code divides it among the atoms, and another division would give other shares.", "zero_of_the_shifts": "The blank only adds HfO₂ to HfO₂, which should shift nothing, yet its vacuum step lies 0.26 ± 0.05 V from that of the stack with no layer, for an unknown cause. So the zero of these shifts is unsure by about that much, and those from the blank were mostly more negative than the measured ones.", "threshold_shift_of_all_cells_V": {"mean": -1.064, "standard_error": 0.081, "cells": 126, "mean_from_the_stack_with_no_layer": -0.791}, "r2SCAN": {"vacuum_step_hafnia_less_silica_eV": -0.932, "slab_gap_eV": 3.742, "highest_filled_state_shares": {"O": 0.95, "Si": 0.0, "Hf": 0.04, "Pb": 0.0, "Sr": 0.01}, "lowest_empty_state_shares": {"O": 0.39, "Si": 0.02, "Hf": 0.05, "Pb": 0.52, "Sr": 0.01}, "threshold_shift_V": -0.712, "largest_force_left_eV_per_angstrom": 0.108, "dopants": {"Pb": {"effective_coordination_number": 2.88, "oxygen_bond_angstrom": 2.268, "share_of_its_oxygens_on_Si": 0.5, "share_of_its_oxygens_on_Hf": 0.6}, "Sr": {"effective_coordination_number": 5.55, "oxygen_bond_angstrom": 2.552, "share_of_its_oxygens_on_Si": 0.29, "share_of_its_oxygens_on_Hf": 0.71}}, "Si_O_Si_bridges": 44, "oxygens_on_one_Si": 8, "O_O_bonds": 0}, "structure_from_the_learned_potentials": {"cell_angstrom": [10.5, 10.5, 29.0], "elements": "O O O O O O Si Si Si O O O Si O Si Si Si Si O O O O O Si O O O Si O O Si O O O Si O O O Si O O Si O O O O O Si Si O Si O O O O O Si O O Si O Si O Si Si Si O O Si O O O O Hf Hf O Hf Hf O O Hf O O O Hf O O O O O O O Hf O Hf O O O O O Hf Hf O O O Hf Hf Hf O Hf O Hf O O O Hf O Hf O O O O O Hf O O O O O Hf O O Hf O Hf O O O Hf O O Hf Hf O Pb O Sr Sr O O O Pb O Sr Pb O O Sr Pb O", "tags": "1100110000001101000110000111010110110110110000010000101110000101010101111222211212222121212221212122212221121111211212122121111222121111111122121111111111111111", "positions_angstrom": [[0.689, 6.928, 11.35], [6.866, 4.405, 12.196], [2.245, 6.961, 5.813], [9.739, 0.756, 5.026], [1.486, 1.013, 10.935], [9.799, 1.485, 9.5], [4.377, 3.445, 6.594], [8.325, 4.834, 6.374], [2.793, 5.748, 6.741], [3.972, 4.904, 5.962], [1.731, 2.239, 8.664], [9.006, 8.667, 5.354], [5.31, 0.611, 11.933], [8.21, 1.448, 15.371], [6.05, 4.673, 8.602], [8.679, 0.799, 10.516], [5.438, 9.182, 6.43], [8.047, 7.608, 6.151], [8.058, 1.578, 6.797], [9.311, 5.992, 9.9], [3.245, 7.463, 10.549], [2.16, 9.079, 7.563], [0.265, 2.458, 6.603], [9.608, 6.411, 8.385], [4.755, 3.789, 8.154], [6.903, 3.8, 9.66], [3.328, 4.877, 10.383], [0.726, 10.078, 11.13], [3.973, 8.956, 5.755], [9.782, 5.035, 12.368], [6.451, 1.424, 6.675], [8.115, 2.108, 11.279], [0.73, 3.418, 10.862], [10.213, 9.863, 7.233], [9.665, 6.374, 11.447], [9.281, 6.752, 20.04], [1.187, 9.284, 5.156], [5.48, 6.03, 9.393], [0.335, 3.832, 12.419], [9.506, 5.06, 7.487], [8.489, 7.269, 12.047], [2.112, 7.576, 11.725], [5.422, 9.258, 8.073], [1.712, 4.614, 7.213], [3.032, 2.526, 6.48], [6.487, 8.022, 6.024], [5.645, 2.652, 5.962], [3.769, 6.168, 9.607], [9.346, 2.083, 5.937], [3.34, 6.514, 8.054], [2.411, 8.58, 6.028], [6.914, 4.845, 7.221], [7.575, 10.425, 9.687], [8.411, 7.38, 7.76], [0.603, 9.392, 9.695], [9.66, 10.406, 11.541], [0.731, 2.085, 9.93], [0.404, 7.352, 8.157], [8.251, 6.157, 5.438], [1.647, 2.975, 7.235], [6.047, 0.08, 5.871], [2.502, 5.547, 14.0], [5.942, 1.275, 8.208], [6.896, 3.182, 11.176], [10.173, 9.781, 5.612], [5.998, 10.418, 9.119], [8.738, 3.546, 5.453], [5.045, 10.429, 10.427], [0.667, 8.96, 8.177], [5.589, 2.218, 11.446], [1.665, 9.145, 12.07], [4.033, 0.709, 12.883], [4.107, 7.156, 16.532], [2.045, 4.405, 22.442], [9.042, 4.398, 22.448], [0.293, 0.263, 22.15], [0.298, 6.988, 23.543], [7.282, 6.664, 19.916], [6.037, 3.49, 16.474], [7.296, 5.514, 22.163], [5.8, 8.312, 16.894], [7.296, 0.264, 22.157], [5.547, 5.844, 23.974], [0.277, 2.985, 21.959], [3.794, 1.735, 23.543], [3.546, 2.872, 19.21], [2.043, 0.595, 23.96], [2.555, 6.975, 19.052], [5.542, 3.033, 23.927], [1.95, 4.766, 20.364], [2.053, 8.288, 23.906], [3.812, 8.237, 21.954], [0.289, 1.736, 23.542], [1.804, 1.165, 18.505], [3.803, 6.99, 23.542], [5.636, 9.299, 15.212], [9.049, 8.285, 23.92], [6.521, 6.548, 16.214], [2.049, 5.848, 23.966], [2.037, 3.035, 23.909], [5.548, 9.65, 22.438], [0.122, 5.257, 19.59], [9.045, 0.59, 23.968], [3.798, 0.264, 22.148], [5.553, 8.286, 23.918], [3.819, 0.84, 18.921], [7.104, 10.199, 19.338], [5.548, 4.399, 22.45], [5.102, 6.628, 19.801], [3.871, 8.29, 19.82], [2.408, 9.664, 20.222], [3.797, 4.89, 19.559], [5.54, 0.59, 23.965], [5.52, 4.177, 20.4], [10.325, 2.591, 13.234], [7.292, 1.736, 23.55], [1.148, 2.761, 15.829], [9.044, 9.649, 22.44], [8.286, 2.227, 18.314], [9.051, 5.843, 23.972], [3.802, 2.986, 21.961], [8.943, 10.127, 20.129], [3.8, 5.512, 22.158], [7.002, 1.779, 16.871], [3.495, 4.756, 17.499], [3.849, 1.4, 16.992], [7.088, 8.195, 18.685], [9.036, 3.033, 23.925], [7.29, 2.983, 21.964], [2.046, 9.654, 22.434], [6.001, 1.523, 19.167], [0.294, 5.511, 22.157], [2.134, 6.996, 16.999], [6.935, 10.269, 17.33], [7.224, 3.326, 19.722], [9.112, 4.009, 20.348], [3.98, 5.03, 14.442], [0.319, 6.271, 17.831], [2.303, 2.816, 17.465], [5.459, 9.651, 20.375], [0.292, 8.236, 21.957], [7.3, 6.99, 23.549], [5.073, 5.206, 16.144], [7.302, 8.234, 21.959], [7.615, 9.725, 14.238], [4.353, 9.363, 18.122], [3.39, 10.163, 15.197], [0.29, 8.67, 19.203], [1.627, 8.776, 16.704], [0.554, 3.706, 18.286], [1.58, 5.835, 15.314], [6.401, 6.508, 11.991], [1.775, 4.396, 13.061], [3.298, 2.94, 11.653], [10.428, 1.168, 14.816], [2.662, 6.923, 13.116], [7.307, 5.075, 18.786], [10.403, 1.76, 19.838], [10.157, 4.572, 16.245], [6.648, 10.453, 12.506]]}, "structure_after_r2SCAN": {"cell_angstrom": [10.5, 10.5, 29.0], "elements": "O O O O O O Si Si Si O O O Si O Si Si Si Si O O O O O Si O O O Si O O Si O O O Si O O O Si O O Si O O O O O Si Si O Si O O O O O Si O O Si O Si O Si Si Si O O Si O O O O Hf Hf O Hf Hf O O Hf O O O Hf O O O O O O O Hf O Hf O O O O O Hf Hf O O O Hf Hf Hf O Hf O Hf O O O Hf O Hf O O O O O Hf O O O O O Hf O O Hf O Hf O O O Hf O O Hf Hf O Pb O Sr Sr O O O Pb O Sr Pb O O Sr Pb O", "tags": "1100110000001101000110000111010110110110110000010000101110000101010101111222211212222121212221212122212221121111211212122121111222121111111122121111111111111111", "positions_angstrom": [[0.679, 7.044, 11.248], [7.022, 4.395, 12.208], [2.245, 6.961, 5.813], [9.739, 0.756, 5.026], [1.42, 1.066, 10.936], [9.78, 1.386, 9.413], [4.377, 3.445, 6.594], [8.325, 4.834, 6.374], [2.793, 5.748, 6.741], [3.972, 4.904, 5.962], [1.731, 2.239, 8.664], [9.006, 8.667, 5.354], [5.394, 0.628, 11.887], [8.388, 1.223, 14.944], [6.05, 4.673, 8.602], [8.659, 0.754, 10.472], [5.438, 9.182, 6.43], [8.047, 7.608, 6.151], [8.058, 1.578, 6.797], [9.29, 6.016, 9.896], [3.27, 7.525, 10.476], [2.16, 9.079, 7.563], [0.265, 2.458, 6.603], [9.608, 6.411, 8.385], [4.755, 3.789, 8.154], [6.91, 3.818, 9.656], [3.35, 4.927, 10.381], [0.732, 10.092, 11.117], [3.973, 8.956, 5.755], [9.859, 5.143, 12.347], [6.451, 1.424, 6.675], [8.164, 2.108, 11.186], [0.574, 3.467, 10.675], [10.213, 9.863, 7.233], [9.672, 6.456, 11.418], [9.452, 6.518, 19.625], [1.187, 9.284, 5.156], [5.495, 6.04, 9.368], [0.316, 3.865, 12.257], [9.506, 5.06, 7.487], [8.486, 7.333, 12.028], [2.13, 7.618, 11.636], [5.422, 9.258, 8.073], [1.712, 4.614, 7.213], [3.032, 2.526, 6.48], [6.487, 8.022, 6.024], [5.645, 2.652, 5.962], [3.806, 6.202, 9.591], [9.346, 2.083, 5.937], [3.34, 6.514, 8.054], [2.411, 8.58, 6.028], [6.914, 4.845, 7.221], [7.578, 10.367, 9.636], [8.411, 7.38, 7.76], [0.648, 9.417, 9.682], [9.651, 10.372, 11.511], [0.655, 2.077, 9.867], [0.404, 7.352, 8.157], [8.251, 6.157, 5.438], [1.647, 2.975, 7.235], [6.047, 0.08, 5.871], [2.611, 5.411, 13.69], [5.942, 1.275, 8.208], [6.959, 3.193, 11.166], [10.173, 9.781, 5.612], [5.999, 10.412, 9.1], [8.738, 3.546, 5.453], [5.038, 10.478, 10.39], [0.667, 8.96, 8.177], [5.649, 2.248, 11.443], [1.716, 9.187, 12.044], [4.11, 0.688, 12.817], [4.284, 6.905, 16.181], [2.242, 4.177, 21.963], [9.239, 4.171, 21.969], [0.49, 0.036, 21.671], [0.495, 6.761, 23.064], [7.467, 6.452, 19.455], [6.178, 3.282, 15.99], [7.493, 5.286, 21.684], [5.971, 8.078, 16.41], [7.493, 0.037, 21.678], [5.744, 5.617, 23.495], [0.474, 2.757, 21.48], [3.991, 1.508, 23.064], [3.768, 2.65, 18.777], [2.24, 0.368, 23.481], [2.742, 6.71, 18.682], [5.738, 2.805, 23.448], [2.151, 4.497, 19.907], [2.25, 8.061, 23.427], [4.009, 8.01, 21.476], [0.486, 1.509, 23.063], [2.013, 0.965, 18.061], [4.0, 6.763, 23.063], [5.74, 9.028, 14.737], [9.245, 8.058, 23.441], [6.678, 6.347, 15.594], [2.246, 5.621, 23.487], [2.233, 2.807, 23.43], [5.745, 9.422, 21.959], [0.327, 5.042, 19.179], [9.241, 0.363, 23.489], [3.994, 0.037, 21.669], [5.75, 8.059, 23.439], [4.01, 0.637, 18.471], [7.282, 9.952, 18.83], [5.744, 4.172, 21.972], [5.303, 6.432, 19.338], [4.056, 8.082, 19.351], [2.588, 9.437, 19.762], [3.998, 4.672, 19.127], [5.736, 0.362, 23.487], [5.743, 3.978, 19.924], [10.24, 2.671, 13.088], [7.489, 1.509, 23.071], [1.326, 2.516, 15.428], [9.24, 9.422, 21.962], [8.493, 2.114, 17.76], [9.248, 5.615, 23.493], [3.999, 2.758, 21.483], [9.116, 9.916, 19.625], [3.997, 5.285, 21.679], [7.153, 1.585, 16.408], [3.687, 4.53, 17.068], [4.057, 1.216, 16.554], [7.297, 7.961, 18.183], [9.232, 2.806, 23.447], [7.487, 2.756, 21.486], [2.243, 9.426, 21.956], [6.247, 1.306, 18.65], [0.491, 5.283, 21.678], [2.293, 6.751, 16.653], [7.111, 10.052, 16.815], [7.435, 3.131, 19.223], [9.303, 3.787, 19.87], [4.117, 4.88, 13.988], [0.475, 6.074, 17.456], [2.512, 2.627, 17.025], [5.648, 9.44, 19.894], [0.489, 8.008, 21.478], [7.497, 6.762, 23.07], [5.246, 4.997, 15.674], [7.499, 8.007, 21.481], [7.81, 9.503, 13.925], [4.543, 9.158, 17.65], [3.485, 9.951, 14.9], [0.449, 8.439, 18.759], [1.775, 8.531, 16.381], [0.762, 3.502, 17.86], [1.728, 5.574, 15.035], [6.414, 6.462, 12.127], [1.834, 4.311, 12.761], [3.325, 2.848, 11.398], [10.566, 1.003, 14.377], [2.69, 6.889, 12.977], [7.503, 4.884, 18.293], [10.594, 1.539, 19.361], [10.258, 4.292, 15.886], [6.78, 10.488, 12.344]]}, "run_times": ["melt and quench of 2 cells with the learned potential PET-MAD, 64 runs (160 atoms): 3,573 to 6,079 s each on 4 vCPUs (AMD EPYC, Intel Xeon).", "r²SCAN relaxation, 128 runs (160 atoms): 104 to 586 s each on 16 vCPUs (AMD EPYC, Intel Xeon).", "HSE06 single point, 4 runs (160 atoms): 405 to 635 s each on 16 vCPUs (AMD EPYC)."]}